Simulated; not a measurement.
{"formula": "RbBrO3", "space_group": "R3m", "property": "dielectric response", "method": {"name": "r²SCAN perturbation theory, at 0 K", "program": "dft", "known_error": "In our tests against measurements, in r²SCAN, electronic permittivities of main-group and closed-shell compounds were typically 4% too high (65 crystals), and static ones under 20 were 4% off (85, mostly measured at room temperature)."}, "notes": ["The indices and the reflectance, at normal incidence, hold well below the gap and above the vibrations, and the polarisability is by Clausius and Mossotti's relation. A single permittivity is a mean over directions, and the single index and the reflectance follow from the mean electronic permittivity. The principal indices are listed lowest first, and the birefringence is their spread.", "Tensors have x along a and y in the plane of a and b, and a Born tensor is that of the atom at its site's listed position, with a row for each direction of the field.", "The listed frequencies are harmonic, at Γ and transverse, with each degenerate set given once. Stability away from Γ wasn't calculated.", "The static permittivity is for a cell that keeps its shape, so it leaves out any part from a piezoelectric strain.", "The remaining notes are on the crystal's structure and ground state.", "The gap in r²SCAN is typically 20 to 30% too narrow, by our tests."], "caution": "The crystal's structure or ground state is in some doubt; see the notes after the results.", "values": {"static_permittivity": 5.9, "electronic_permittivity": 2.73, "ionic_permittivity": 3.17, "refractive_index": 1.65, "principal_refractive_indices": [1.564, 1.696, 1.696], "birefringence": 0.133, "reflectance_below_the_gap": 0.061, "electronic_polarisability_Å3_per_formula_unit": 7.87, "static_permittivity_tensor": [[6.13, 0, 0], [0, 6.13, 0], [0, 0, 5.45]], "electronic_permittivity_tensor": [[2.88, 0, 0], [0, 2.88, 0], [0, 0, 2.44]], "born_charges_e": [{"site": "Rb", "mean": 1.25, "tensor": [[1.28, 0, 0], [0, 1.28, 0], [0, 0, 1.18]]}, {"site": "Br", "mean": 2.55, "tensor": [[3.07, 0, 0], [0, 3.07, 0], [0, 0, 1.52]]}, {"site": "O", "mean": -1.27, "tensor": [[-1.74, 0.5, 0.59], [0.5, -1.16, -0.34], [0.09, -0.05, -0.9]]}], "infrared_active_frequencies_cm-1": [76, 92, 157, 350, 415, 770, 801], "permittivity_that_each_adds": [0.87, 1.48, 0.21, 0.15, 0.11, 0.33, 0.02], "other_optical_frequencies_cm-1": [127], "highest_polar_longitudinal_frequency_cm-1": 836}, "structure": {"cell": {"a": 6.204, "c": 8.099}, "sites": [["Rb", "3a", 0, 0, 0], ["Br", "3a", 0, 0, 0.4731], ["O", "9b", 0.1409, 0.8591, 0.3877]], "relaxed_in": "r²SCAN", "starting_structure": "a calculated one from the Materials Project"}, "ground_state": {"method": "r²SCAN", "program": "dft", "energy_above_hull_meV_per_atom": 134, "magnetic_order": "none"}, "notes_on_the_results": {"notes": ["Of the 3.17 that the ions add to the mean permittivity, 1.48 comes from the vibration at 92 cm⁻¹ (kinetic energy 60% Rb, 24% Br and 16% O), 0.87 from that at 76 cm⁻¹ (60% Rb, 25% Br and 15% O) and 0.33 from that at 770 cm⁻¹ (80% O and 20% Br). The polar vibrations' mean frequency, weighted by what each adds and taken over inverse squares, is 97 cm⁻¹.", "The lowest optical vibration's kinetic energy is 60% Rb, 25% Br and 15% O, and the highest one's 89% O and 11% Br.", "The remaining notes are on the crystal's structure and ground state.", "Learned potentials relaxed some other structures of this formula and put them higher, and DFT didn't calculate them, so one may still be lower."]}, "run_times": {"this_property": ["r²SCAN DFPT Γ-point phonons, permittivity and Born charges with their ground state (5 atoms, 108 k-points, further k-points of its own for the field's response): 31 s on 4 vCPUs (Intel Xeon)."]}}